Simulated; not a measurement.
{"formula": "C10H12Cl2N4O2Zn", "space_group": "P-1", "property": "effective masses", "method": {"name": "r²SCAN+rVV10 without spin–orbit coupling or phonons, as the bare bands' conductivity masses, averaged over each edge's carriers at 300 K", "program": "The DFT code and BoltzTraP2 26.3.1"}, "notes": ["A carrier's mass is the harmonic mean over directions.", "The distance to the next band is the least at one k-point, among the states within 0.1 eV of the edge.", "A density-of-states mass gives the effective density of states at 300 K, and can lie under the conductivity mass where a band isn't parabolic.", "Values are capped at 50 mₑ. A heavier mass is only rough, and the interpolation's noise can make it far too light.", "Coordinates of k are in the reciprocal axes of the conventional cell.", "The remaining notes are on the crystal's structure and ground state.", "In a crystal of molecules, the gap in r²SCAN+rVV10 was typically 35 to 45% narrower than by G₀W₀ in our tests."], "structure": {"cell": {"a": 7.158, "b": 9.489, "c": 11.224, "alpha": 107.42, "beta": 107.78, "gamma": 103.19}, "sites": [["Zn", "2i", 0.0706, 0.3642, 0.3691], ["C", "2i", 0.0578, 0.3224, 0.9387], ["C", "2i", 0.0839, 0.2042, 0.9844], ["C", "2i", 0.1755, 0.0121, 0.3888], ["C", "2i", 0.1792, 0.375, 0.8743], ["C", "2i", 0.2313, 0.1372, 0.9649], ["C", "2i", 0.3063, 0.108, 0.3405], ["C", "2i", 0.3248, 0.3051, 0.8519], ["C", "2i", 0.3493, 0.1861, 0.8976], ["C", "2i", 0.4021, 0.4527, 0.294], ["C", "2i", 0.4554, 0.3472, 0.7791], ["O", "2i", 0.4164, 0.3145, 0.292], ["O", "2i", 0.4535, 0.738, 0.2647], ["N", "2i", 0.2748, 0.2383, 0.3395], ["N", "2i", 0.2839, 0.5114, 0.3428], ["N", "2i", 0.4484, 0.0596, 0.3043], ["N", "2i", 0.4756, 0.4883, 0.7651], ["H", "2i", -0.009, 0.1676, 0.0373], ["H", "2i", 0.0604, 0.6283, 0.0479], ["H", "2i", 0.0428, 0.0485, 0.3912], ["H", "2i", 0.1203, 0.8874, 0.3232], ["H", "2i", 0.1547, 0.4664, 0.8387], ["H", "2i", 0.257, 0.0478, 1.0025], ["H", "2i", 0.2708, 1.0281, 0.4919], ["H", "2i", 0.2896, 0.6172, 0.3379], ["H", "2i", 0.3919, 0.5552, 0.7951], ["H", "2i", 0.4654, 0.1351, 0.8835], ["H", "2i", 0.4557, 0.9527, 0.2998], ["H", "2i", 0.4521, 0.8737, 0.722], ["Cl", "2i", 0.0003, 0.33, 0.5392], ["Cl", "2i", 0.2333, 0.7479, 0.8212]], "relaxed_in": "r²SCAN+rVV10", "starting_structure": "a measured one from the Crystallography Open Database"}, "values": {"electron_mass_mₑ": "over 50", "electron_masses_by_direction_mₑ": {"at 9° from b": 35, "at 18° from c": "over 50", "at 9° from the normal to the bc plane": "over 50"}, "electron_density_of_states_mass_mₑ": 14, "effective_density_of_conduction_states_at_300_K_per_cm3": 1.3e+21, "conduction_bottom_at": "zone-boundary point k = (0, 0.5, 0)", "distance_to_the_next_conduction_band_eV": 0.14, "hole_mass_mₑ": 13, "hole_masses_by_direction_mₑ": {"at 25° from [101]": 7.5, "at 6° from b": 14, "at 13° from [10−1]": 44}, "hole_density_of_states_mass_mₑ": 11, "effective_density_of_valence_states_at_300_K_per_cm3": 9.2e+20, "valence_top_at": "zone-boundary point k = (0.5, 0, 0)", "distance_to_the_next_valence_band_eV": 0.0}, "ground_state": {"method": "r²SCAN+rVV10", "program": "dft", "energy_above_hull_meV_per_atom": 219, "magnetic_order": "none"}, "notes_on_the_results": {"notes": ["Electrons, whose edge lies at the zone-boundary point k = (0, 0.5, 0): 34.9 mₑ at 9° from b, 61 at 18° from c and 69 at 9° from the normal to the bc plane, with a harmonic mean of 51. Their density-of-states mass, with all bands and valleys, is 13.6 mₑ. At the edge's own wavevector, the next band lies 0.31 eV higher. Among the states within 0.1 eV of the edge, that vertical distance falls to about 0.14 eV."], "on_the_method": {"known_error": "We have no test on crystals of molecules or on bands as narrow as its electrons' and holes', whose masses depend strongly on the functional, and whose real carriers often hop as small polarons."}}, "run_times": {"this_property": ["r²SCAN+rVV10 single point with band energies, 5 runs (62 atoms, 18 k-points): from 11 s (bands at 2 k-points) to 2.2 min (bands at 250 k-points) on 16 vCPUs (Intel Xeon), summing to 6.2 min.", "BoltzTraP2, band interpolation and Boltzmann transport (62 atoms, 6 bands, 260 irreducible k-points): 3 s on 4 vCPUs (Intel Xeon).", "Together these used 1.7 vCPU-hours."]}}